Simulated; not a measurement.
{"formula": "Na2ZnSn2S6", "space_group": "Fdd2", "property": "relaxed structure and ground state", "method": {"name": "BEEF-vdW", "program": "VASP 6.6.1", "in_general": "The crystal is relaxed with density functional theory in VASP, a plane-wave PAW code, using BEEF-vdW, a nonlocal van der Waals functional that was trained on molecules, solids and surfaces, with spin. DFT starts from a learned potential's guess (PET-MAD or PET-OMat) where that lies near the starting structure, and from the starting structure too where the guess goes far. A few collinear magnetic orders are tried wherever a moment survives, and the relaxation keeps the starting symmetry unless such an order lowers it. All this is at 0 K, for perfectly ordered crystals, without zero-point energy, spin–orbit coupling or a Hubbard U. VASP gives the energies, forces and stresses, and our own optimiser moves the atoms and the cell, with the stress corrected for the finite cutoff."}, "values": {"volume_Å3_per_atom": 26.82, "density_g_per_cm3": 3.05, "formation_energy_eV_per_atom": -0.746, "band_gap_eV": 1.75, "least_direct_gap_eV": 1.75, "magnetic_order": "none"}, "structure": {"cell": {"a": 13.201, "b": 24.127, "c": 7.41}, "sites": [["Na", "16b", 0.0791, 0.2019, 0], ["Zn", "8a", 0, 0, 0.242], ["Sn", "16b", 0.1218, 0.1118, 0.5144], ["S", "16b", 0.0417, 0.4225, 0.5588], ["S", "16b", 0.0568, 0.3649, 0.0737], ["S", "16b", 0.104, 0.2672, 0.675]], "relaxed_in": "BEEF-vdW", "starting_structure": "a measured one from the Crystallography Open Database", "before_relaxation": {"space_group": "Fdd2", "cell": {"a": 12.951, "b": 23.58, "c": 7.285}, "sites": [["Na", "16b", 0.0803, 0.2028, 0], ["Zn", "8a", 0, 0, 0.2381], ["Sn", "16b", 0.1234, 0.1115, 0.511], ["S", "16b", 0.0374, 0.4209, 0.5546], ["S", "16b", 0.0545, 0.364, 0.0696], ["S", "16b", 0.1035, 0.266, 0.6728]]}}, "measured": ["Measured at an unlisted temperature: a = 12.951 Å, b = 23.580 Å and c = 7.285 Å (Yohannan and Vidyasagar, Journal of Solid State Chemistry, 2016; COD 1561496). The relaxed volume is 6.1% larger. In the measured cell, the relaxed fractional coordinates put every atom within 0.07 Å of its measured place."], "notes_on_the_results": {"notes": ["Relaxed Na₂ZnSn₂S₆: space group Fdd2, 22 atoms in the primitive cell, 26.82 Å³ per atom, 3.05 g/cm³", "Neighbours: Na has 5 S (4 at 2.84 to 2.94 and 1 at 3.43 Å) [2 more S at 3.97 to 3.98 Å]. Zn has 4 S (2 at 2.37 and 2 at 2.39 Å) [ZnS₄ tetrahedron, angles 106 to 112°]. Sn has 4 S (2 at 2.40, 1 at 2.46 and 1 at 2.48 Å) [SnS₄ tetrahedron, angles 101 to 115°]. S1 has 1 Zn at 2.37 Å, 1 Sn at 2.40 Å (Zn–S–Sn 103°) and 2 Na at 2.94 and 3.43 Å. S2 has 2 Sn at 2.46 and 2.48 Å (102° apart) and 1 Na at 2.89 Å. S3 has 1 Zn at 2.39 Å, 1 Sn at 2.40 Å (Zn–S–Sn 102°) and 2 Na at 2.84 and 2.90 Å. The shortest Na–Sn distance is 3.70 Å, Zn–Sn 3.73 Å and Sn–Sn 3.84 Å.", "Formation energy: −0.746 eV per atom, from bcc Na (space group Im-3m), hcp Zn (space group P6_3/mmc), grey Sn (space group Fd-3m) and orthorhombic S₈ (space group Fddd).", "Magnetism: no moments survive from a start with parallel spins.", "Band gap (BEEF-vdW): 1.75 eV, direct, at Γ."]}, "run_times": {"this_calculation": ["VASP, BEEF-vdW single point, 2 runs (22 atoms): 91 s (12 k-points, spin-polarised, light settings) and 3.0 min (48 k-points) on 32 vCPUs (AMD EPYC).", "The learned potential PET-OMat, finite-difference Hessian to precondition DFT's relaxation (22 atoms): 15 s on 4 vCPUs (AMD EPYC).", "VASP, BEEF-vdW relaxation (22 atoms, 12 k-points, 3 steps): 4.8 min on 32 vCPUs (AMD EPYC).", "VASP, BEEF-vdW single point with band energies (22 atoms, 15 k-points, bands at 42 k-points): 11 min on 32 vCPUs (AMD EPYC).", "Together these used 11 vCPU-hours."]}}